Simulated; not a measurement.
{"property": "core-level binding energies and their shifts (XPS)", "surface": "Si(111), with one CH₃ on each top Si atom", "species": "The face's own top atoms, with nothing added.", "structure_from": "r²SCAN+rVV10 in our DFT code relaxed it.", "series": ["Core levels of Si(111), changing how the surface is ended"], "slab": "The slab was cut from the bulk crystal, with 3 bilayers and an H-capped back. The lowest bilayer and its H are held. Here its cell has 54 Si, 36 H and 9 C in all, on 1.15 nm².", "definition": "A binding energy is the energy that takes one electron out of that atom's core shell, with the other electrons relaxed and the nuclei held, as in the main line of an X-ray photoelectron spectrum (XPS). It counts from the clean face's vacuum level, with the substrate's own lines held where they are on the clean face, as spectra are aligned in practice. A measured spectrum counts from the sample's Fermi level, and so lies several eV lower, so it's the distances between the lines here, the substrate's included, that compare with one. A shift is this line less the other, so that a positive one is a higher binding energy. Its initial-state part is the change in the depth of the shell's Kohn–Sham level without a hole, and its final-state part is the rest, which is negative where the hole is better screened. Satellites, multiplets and vibrations are left out.", "method": "Plane-wave PAW DFT in VASP 6.6.1, in r²SCAN, HSE06 and PBEsol, all on that one structure, with a cutoff of 450 eV, real-space projectors, Gaussian smearing of 0.05 eV, a shifted 2×2 mesh, and the Coulomb kernel cut off across the vacuum. The PAW files are Si_GW, H and C. Each energy is the difference of two self-consistent total energies, with and without the hole (ΔSCF). The hole is spherical and has no spin, and the rest of the core is frozen. The runs have no spin. The electron leaves the slab. Our own classical correction turns the thin slab, with a hole in every cell, into a thick solid with one hole. It treats the hole as a charge in a layered dielectric (after Komsa and Pasquarello, Phys. Rev. Lett. 110, 095505, 2013), whose permittivity is the slab's own answer to a field in r²SCAN. With a hole the bands' fillings are held, with few or no empty bands, so VASP's warnings of too few bands and of their order are expected. The energy is minimised until a step gains under 3 meV, or for at most 16 steps (twice, if those still gain over 30), in PBEsol from the ground state's orbitals, and then in each other functional from the last one's. That aims at the state which grows out of the ground state, though where the hole pulls an empty level down, electrons can drift into it. HSE06 took one point of that mesh, plus r²SCAN's change from there to the whole mesh. Charges are Bader's, from critic2, and count the hole's own. They're only a rough guide to a shift, since a hole makes its atom's basin swell, and the border between two atoms of one element moves easily. A bond here is a distance within about 0.4 Å of the sum of two covalent radii.", "scale": "The calculation gives only differences, so each functional is made to match one measured line of each element, which no shift depends on: C 1s at 290.84 eV in CH4 gas (as given by Wang and Chong, 2025); Si 2p3/2 at 107.1 eV in SiH4 gas (our estimate from the 107.3 eV that Ozaki et al., 2016 give for Si 2p, which we take for the doublet's centre).", "known_errors": "Our lab check was on bare and ended faces of Si, Ge, diamond and SiC, small organic molecules on Si and Ge, and bare III–V faces. r²SCAN missed 31 measured shifts between two lines of one element in one sample by 0.12 eV on average, or 25% of their mean size (HSE06 by 0.12 eV and PBEsol by 0.14 eV), and by 0.6 at most, and had the right sign in 24 of the 25 of 0.2 eV or more. It missed 6 distances between lines of unlike elements by 0.17 eV on average, or 0.06% (HSE06 by 0.16 eV and PBEsol by 0.24 eV), and by 0.3 at most. In a change of those from one species or surface to another it missed by 0.23 eV, or 25% of the changes' mean size. That met our own marks. On the molecules by which we chose the PAW files, r²SCAN's shifts differed on average from those of all-electron PySCF, whose whole core relaxes, by 0.05 eV for C (1%; 10 molecules; 0.03 eV in the final-state part alone) and 0.18 eV for Si (7%; 6 molecules; 0.11 eV in the final-state part alone). In tests on a few insulators and semiconductors, a line moved by 0.03 eV on average and 0.16 at most with the holes twice as far apart, at the same coverage (21 holes, in PBEsol); by 0.03 eV on average and 0.10 at most with a thicker slab (9 holes, in PBEsol); by 0.01 eV on average and 0.08 at most with a finer k-mesh (15 holes, in PBEsol); by 0.03 eV on average and 0.13 at most with a cutoff of 600 eV and exact projectors (9 holes, in r²SCAN). A line also depends on its structure: bonds 0.02 Å shorter moved one molecule's Hf 4f by 0.22 eV.", "substrate": {"about": "Its own lines are of a hole on one atom near the clean slab's middle, which is only 5 Å under its outermost atoms, moved by their initial-state shifts to the mean of that element's atoms there.", "binding_energy_eV": {"Si 2p3/2": {"r²SCAN": 103.05, "HSE06": 103.15, "PBEsol": 103.2}}, "electronic_permittivity_in_the_slab's_middle_in_r²SCAN": 10.5}, "lines": [{"line": "C 1s", "atom": "C1", "which_is": "C bonded to 3 H and Si", "atoms_like_it_with_itself": 9, "bond_lengths_ang": {"H": [1.09, 1.09, 1.09], "Si": [1.91]}, "height_over_the_clean_face's_outermost_heavy_atom_ang": 0.0, "binding_energy_eV": {"r²SCAN": 288.08, "HSE06": 288.1, "PBEsol": 288.1}, "in_r²SCAN": {"bader_charge_without_and_with_the_hole_e": [-0.75, -1.38], "correction_for_the_hole's_images_already_included_eV": 2.62}}, {"line": "Si 2p3/2", "atom": "Si2", "which_is": "Si bonded to C and 3 Si", "atoms_like_it_with_itself": 9, "bond_lengths_ang": {"C": [1.91], "Si": [2.35, 2.36, 2.36]}, "height_over_the_clean_face's_outermost_heavy_atom_ang": -1.9, "binding_energy_eV": {"r²SCAN": 103.33, "HSE06": 103.4, "PBEsol": 103.44}, "shifts": [{"from": "the substrate's own line", "eV": {"r²SCAN": 0.28, "HSE06": 0.26, "PBEsol": 0.24}, "initial-state_part_in_r²SCAN_eV": 0.05, "final-state_part_in_r²SCAN_eV": 0.23}], "in_r²SCAN": {"bader_charge_without_and_with_the_hole_e": [0.8, -0.75], "correction_for_the_hole's_images_already_included_eV": 2.43}}, {"line": "Si 2p3/2", "atom": "Si3", "which_is": "Si bonded to 4 Si", "atoms_like_it_with_itself": 9, "bond_lengths_ang": {"Si": [2.35, 2.35, 2.36, 2.36]}, "height_over_the_clean_face's_outermost_heavy_atom_ang": -2.7, "binding_energy_eV": {"r²SCAN": 102.95, "HSE06": 103.05, "PBEsol": 103.11}, "shifts": [{"from": "the substrate's own line", "eV": {"r²SCAN": -0.1, "HSE06": -0.1, "PBEsol": -0.09}, "initial-state_part_in_r²SCAN_eV": -0.2, "final-state_part_in_r²SCAN_eV": 0.1}], "in_r²SCAN": {"bader_charge_without_and_with_the_hole_e": [-0.14, -1.56], "correction_for_the_hole's_images_already_included_eV": 2.39}}], "agreement_of_the_functionals": {"shifts_whose_sign_they_agree_on": 1, "shifts_whose_sign_they_disagree_on": 0, "other_shifts_within_0.1_eV_of_zero_in_one_or_more": 1, "their_mean_span": "0.03 eV, or 14% of the shifts' mean size"}, "structure": {"about": "In Å, with z along the outward normal. The atoms with lines are numbered, and the slab's nearest atoms follow.", "cell_ang": [[11.531, 0.0, 0.0], [-5.766, 9.986, 0.0], [0.0, 0.0, 21.0]], "atoms": ["C1 0.00 0.00 0.00", "Si2 0.00 0.00 -1.91", "Si3 1.92 1.11 -2.70", "H -1.01 -0.11 0.39", "H 0.61 -0.82 0.39", "H 0.41 0.93 0.39", "Si 1.92 1.11 -5.05", "Si 0.00 -2.22 -2.70", "Si -1.92 1.11 -2.70", "Si 3.84 0.00 -1.91", "Si 1.92 3.33 -1.91", "H -1.51 -2.39 0.39", "H -1.32 2.51 0.39", "H 2.83 -0.11 0.39", "H -3.24 -0.82 0.39", "H 2.33 -2.39 0.39", "H 0.91 3.21 0.39", "H 2.53 2.51 0.39", "C 3.84 0.00 0.00", "C 1.92 3.33 0.00", "H -3.44 0.93 0.39", "H 0.91 -3.44 0.39"]}, "run_times": ["the ground state of a slab in VASP, in PBEsol and then r²SCAN, with its answer to a field (99 atoms): 410 s on 16 vCPUs (AMD EPYC).", "the ground state of a slab in VASP, in PBEsol and then r²SCAN and then HSE06 (99 atoms): 711 s on 16 vCPUs (AMD EPYC).", "a core hole of a slab in VASP, in PBEsol and then r²SCAN, 4 runs (99 atoms): 235 to 355 s each on 16 vCPUs (AMD EPYC).", "a core hole of a slab in VASP, in PBEsol and then r²SCAN and then HSE06, 4 runs (99 atoms): 389 to 511 s each on 16 vCPUs (AMD EPYC, Intel Xeon)."]}